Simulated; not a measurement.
{"formula": "Sr2IrSnN", "space_group": "P4/mmm", "property": "Bader charges", "method": {"name": "r²SCAN, with Bader's analysis of the density", "program": "our DFT code", "known_error": "In our tests on over 100 crystals, our DFT code's and VASP's mean charges of an element differed by 0.01 e in the median, and by about 0.3 e at most, in perchlorates, where our DFT code's match a calculation with all the electrons."}, "notes": ["A Bader charge is not an oxidation state: in a salt it's usually smaller, and in an alloy it also counts how the atoms share the space.", "Our own script averages the atoms' charges, and gives any maximum of the density on a bond between two like atoms of a non-metal or metalloid to those atoms.", "Electrons between the atoms, as in an electride, count as an atom's unless the density has a maximum there.", "The values leave out spin–orbit coupling."], "structure": {"cell": {"a": 5.658, "c": 3.742}, "sites": [["Sr", "2e", 0, 0.5, 0.5], ["Ir", "1a", 0, 0, 0], ["Sn", "1c", 0.5, 0.5, 0], ["N", "1b", 0, 0, 0.5]], "relaxed_in": "r²SCAN", "starting_structure": "a calculated one from the Alexandria database"}, "values": {"mean_charges_e": {"Sr": 1.37, "Ir": -0.26, "Sn": -1.2, "N": -1.29}, "mean_basin_volumes_Å3": {"Sr": 19.1, "Ir": 28.1, "Sn": 40.4, "N": 13.2}}, "ground_state": {"method": "r²SCAN", "program": "our DFT code", "energy_above_hull_meV_per_atom": 128, "magnetic_order": "none"}, "run_times": {"this_property": ["Our DFT code, r²SCAN single point with Bader charges (5 atoms, 720 k-points): 11 s on 4 vCPUs (AMD EPYC)."]}}